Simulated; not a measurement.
{"formula": "Mg5GaSn", "space_group": "P4/mmm", "property": "electric field gradients and quadrupole couplings", "method": {"name": "r²SCAN", "program": "dft", "known_error": "In our tests on 74 crystals, 83 quadrupole couplings of various elements lay typically 10% from the measured ones, and within 25% four times in five, though small ones can be far off."}, "notes": ["The gradients are for atoms at rest. Vzz is the tensor's principal value of largest size. A coupling is the size of eQVzz/h, for the isotope's tabulated quadrupole moment Q (Stone, IAEA, INDC(NDS)-0833, 2021). A site's number counts its element's sites in the structure's order.", "Spin–orbit coupling is left out, which can move the gradients at and beside Sn. In our tests it moved some heavy elements' by next to nothing, and Bi's in Bi₂Se₃ by over half."], "caution": "Some of these results are doubtful; see the notes after them.", "structure": {"cell": {"a": 4.644, "c": 7.151}, "sites": [["Mg", "1a", 0, 0, 0], ["Mg", "4i", 0, 0.5, 0.2882], ["Ga", "1b", 0, 0, 0.5], ["Sn", "1c", 0.5, 0.5, 0]], "relaxed_in": "r²SCAN", "starting_structure": "a calculated one from the Alexandria database"}, "values": {"sites": {"Mg1": {"Vzz_1e21_V_per_m2": -0.23, "asymmetry": 0.0, "isotope": "25Mg", "quadrupole_coupling_size_MHz": 1.08, "highest_NQR_line_MHz": 0.325}, "Mg2": {"Vzz_1e21_V_per_m2": 1.26, "asymmetry": 0.99, "isotope": "25Mg", "quadrupole_coupling_size_MHz": 6.06, "highest_NQR_line_MHz": 1.6}, "Ga": {"Vzz_1e21_V_per_m2": 5.91, "asymmetry": 0.0, "Vzz_axis": "along c", "isotope": "69Ga", "quadrupole_coupling_size_MHz": 24.4, "highest_NQR_line_MHz": 12.2}, "Sn": {"Vzz_1e21_V_per_m2": -2.73, "asymmetry": 0.0}}}, "ground_state": {"method": "r²SCAN", "program": "dft", "energy_above_hull_meV_per_atom": 47, "magnetic_order": "none"}, "notes_on_the_results": {"notes": ["By Löwdin's projections, Ga's p orbital along the axis of Vzz holds 1.30 electrons, and the two across it 1.43 each on average. These counts move charge from anions to cations, so they compare only between sites with like neighbours, and to about 0.03 electron. In our tests an imbalance of under 0.2 electron followed the gradient poorly.", "At Mg1, Mg2 and Sn, a coarser mesh of k-points may change the gradient by up to a quarter, or by 0.04 × 10²¹ V/m² where it is small.", "Where the asymmetry is near 1, Vzz's sign and axis say little."]}, "run_times": {"this_property": ["r²SCAN single point with electric field gradients (7 atoms, 2,592 k-points): 8 s on 16 vCPUs (AMD EPYC).", "r²SCAN single point with electric field gradients (7 atoms, 1,210 k-points): 16 s on 4 vCPUs (AMD EPYC).", "r²SCAN single point (7 atoms, 576 k-points): 11 s on 4 vCPUs (AMD EPYC).", "Together these used 3.9 vCPU-minutes."]}}